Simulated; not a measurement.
{"formula": "VGaAl2", "space_group": "I-4m2", "property": "optical response and colour of a metal", "method": {"name": "r²SCAN", "program": "dft", "known_error": "In our tests on 21 metals, its reflectance near 633 nm missed the measured one by 4 percentage points in the median, but by 19 to 28 in copper, TiN and AuAl₂, and in an earlier test by 38 in VN."}, "notes": ["The spectrum is that of independent particles, without local fields or spin–orbit coupling. The free electrons' damping isn't calculated, but taken as 0.1 eV. The transitions between bands are smeared by 0.1 eV, and their lifetimes, which would smooth peaks and dips, are left out.", "A reflectance is a flat surface's at normal incidence, and the colour is that of its mirror reflection in daylight. They and ε are means over polarisations. The film is free-standing and has that mean ε, and the sunlight is AM1.5G. The sphere is far smaller than the wavelength, and a value for a range is a mean over photon energy."], "caution": "Some of these results are doubtful; see the notes after them.", "values": {"unscreened_plasma_energy_of_free_electrons_eV": null, "polarisation_of_plasmon_and_onset": "none, as they are those of the mean ε", "lowest_plasmon_eV": null, "interband_onset_eV": null, "reflectance_percent": {"450 nm": 55, "550 nm": 53, "633 nm": 52, "650 nm": 52}, "permittivity_at_633_nm": {"ε1": 17, "ε2": 22}, "interband_ε2": {"0.5 eV": 16, "0.75 eV": 15, "1 eV": 15, "1.25 eV": 16, "1.5 eV": 25, "2 eV": 21, "3 eV": 21, "5 eV": 23}, "colour_CIELAB": {"L*": 78, "a*": 0, "b*": -2, "C*": 2}, "sunlight_absorbed_by_an_opaque_piece_percent": 48, "daylight_through_a_10_nm_film_percent": 17, "width_of_hyperbolic_range_eV": 0.0, "absorption_of_a_small_sphere_in_water_um2_per_um3": {"400 to 700 nm": 7.6, "700 to 1350 nm": 2.1}, "mean_interband_ε2_from_800_to_2500_nm": 17}, "structure": {"cell": {"a": 3.716, "c": 8.269}, "sites": [["V", "2a", 0, 0, 0], ["Ga", "2c", 0, 0.5, 0.25], ["Al", "2b", 0, 0, 0.5], ["Al", "2d", 0, 0.5, 0.75]], "relaxed_in": "r²SCAN", "starting_structure": "a calculated one from the Alexandria database"}, "ground_state": {"method": "r²SCAN", "program": "dft", "energy_above_hull_meV_per_atom": 10, "magnetic_order": "none"}, "notes_on_the_results": {"notes": ["In this method it is a semimetal, whose few free carriers depend on how the Fermi level is smeared. Their plasma energy comes out about 1.2 eV (1.0 across c and 1.5 along c), which is too rough to count as a value, and the plasmon gets none either.", "Up to 8 eV, the mean ε₂ of the transitions between bands has local peaks of 25 at 1.6 eV, 29 at 2.6 eV and 27 at 4.4 eV. It is already over 1 at 0.3 eV, the lowest energy that is looked at, so no onset is given.", "At 633 nm, depending on the polarisation, it reflects 49% across c and 57% along c, a contrast of 8 points.", "The absorption of a small sphere of it in water has no strong, clear peak between 0.5 and 5 eV, but rises to 23 μm² per μm³ by 5 eV. The sphere's plasmon needs ε₁ near −3.5 and a small ε₂.", "From 4.34 eV to 4.86 eV, ε₁ is negative for one polarisation and positive for another. But to count as hyperbolic it has to be larger in size than ε₂ in both, and no such range is 0.05 eV wide. Within that stretch it comes nearest at 4.50 eV, where ε is −3.5 + 25i across c and 3.2 + 24i along c.", "The remaining notes are on the crystal's structure and ground state.", "Another structure of this formula, one from our own calculations in space group I4/mmm, lies 8 meV per atom below the crystal.", "The ground state's bands, in r²SCAN, touch or overlap only slightly, and that functional can close a real gap."]}, "run_times": {"this_property": ["r²SCAN single point with independent-particle optics (4 atoms, 1,024 k-points, 42 bands, k·p interpolation between the k-points): 31 s on 4 vCPUs (AMD EPYC)."]}}